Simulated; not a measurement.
{"formula": "NaTlBa2Br6", "space_group": "R3", "property": "orbital make-up of the electronic states", "method": {"name": "r²SCAN+rVV10, with Löwdin's projections of the states", "program": "our DFT code", "known_error": "In our tests on 61 crystals, our DFT code and VASP agreed within 0.05 eV on a centre and 1 point on a share nine times in ten, but another choice of orbitals often changes a share by 10 to 60% of itself, and typically moves a centre by 0.1 eV, or by 0.3 for an early metal's d and 0.7 for a metal's p."}, "notes": ["Our DFT code projects the states on free atoms' orbitals, made orthogonal by Löwdin's method, and our own script averages over energy, so counts and shares are approximate.", "A shell's centre is the mean energy of the middle 80% of its filled states, over all its element's atoms, and its marks are the means around their 10% and 90% points. Its count includes its share of the bonds, so a formally empty shell has one too.", "Energies are from the valence-band top, and states are counted down to −17 eV. A shell may have gaps between its marks, so its centre is a mean and needn't be a level. Weight in a distant band can pull a mark far out, and the centre too.", "The shares of the highest filled and the lowest empty state are means over any states that are degenerate with them. Those within 0.3 eV can differ, since a flatter band nearby can outweigh that state.", "The rest of the states lies in shells that aren't named, such as most elements' outer s, or in no orbital, as between the atoms. Most metals' empty p shells aren't projected on, so their neighbours' counts and shares take in part of that weight.", "The empty d shell of Ba is projected on for the shares, and not for the counts.", "The d shell of Ba is wide enough to take in part of the neighbours' states, so its weight in the filled states can be too high.", "These states are calculated without spin–orbit coupling, which would split Ba 5p, Br 4p and Tl 6p.", "The remaining notes are on the crystal's structure and ground state.", "Without spin–orbit coupling, the gap in r²SCAN+rVV10 of a halide of Tl or Pb is typically about 10% too narrow.", "With spin–orbit coupling a gap in r²SCAN+rVV10 is usually too narrow, so it needn't be nearer the real one than the gap without."], "structure": {"cell": {"a": 8.055, "c": 20.621}, "sites": [["Na", "3a", 0, 0, 0], ["Tl", "3a", 0, 0, 0.4918], ["Ba", "3a", 0, 0, 0.207], ["Ba", "3a", 0, 0, 0.6995], ["Br", "9b", 0.0071, 0.3712, 0.2657], ["Br", "9b", 0.0516, 0.6688, 0.7619]], "relaxed_in": "r²SCAN+rVV10", "starting_structure": "a calculated one from the Alexandria database"}, "values": {"filled_shells": {"Tl 6s": {"electrons_per_atom": 2.0, "centre_eV": -3.17, "lower_mark_eV": -4.3, "upper_mark_eV": -0.1}, "Tl 6p": {"electrons_per_atom": 0.9, "centre_eV": null, "lower_mark_eV": null, "upper_mark_eV": -1.3}, "Ba 5p": {"electrons_per_atom": 6.0, "centre_eV": -11.66, "lower_mark_eV": -12.3, "upper_mark_eV": -11.5}, "Br 4p": {"electrons_per_atom": 5.7, "centre_eV": -1.47, "lower_mark_eV": -2.2, "upper_mark_eV": -0.8}}, "shares_within_0.3_eV_of_the_valence_band_top_percent": {"Br 4p": 68, "Tl 6s": 28, "Ba 5d": 2, "the rest": 2}, "shares_within_0.3_eV_of_the_conduction_band_bottom_percent": {"Tl 6p": 49, "Ba 5d": 16, "Br 4p": 8, "the rest": 27}, "shares_of_the_highest_filled_state_percent": {"Br 4p": 68, "Tl 6s": 29, "Ba 5d": 2, "the rest": 2}, "shares_of_the_lowest_empty_state_percent": {"Tl 6p": 55, "Br 4p": 7, "Ba 5d": 6, "the rest": 32}}, "ground_state": {"method": "r²SCAN+rVV10", "program": "our DFT code", "energy_above_hull_meV_per_atom": 103, "magnetic_order": "none"}, "notes_on_the_results": {"notes": ["Part of Tl 6p lies far down, among the s bands, which pull its lower mark down to −13.8 eV, and can pull its centre too, which comes out at −3.87 eV, so neither is given as a value.", "The highest energy at which Ba 5p holds most of the states is −11.39 eV, and the next band begins 1.70 eV above that."]}, "run_times": {"this_property": ["Our DFT code, r²SCAN+rVV10 single point with density of states, 2 runs (10 atoms, 4×4×4 k-mesh, 9×9×9 k-mesh for the density of states): 53 to 72 s each on 16 vCPUs (Intel Xeon).", "Of these, the runs added for the analysis of the shells (methods run: r²SCAN+rVV10) used 19 vCPU-minutes.", "Of these, the runs added for the analysis of the band edges (methods run: r²SCAN+rVV10) used 14 vCPU-minutes.", "A calculation may also rest on runs that weren't added for it."]}}